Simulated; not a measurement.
{"formula": "Sr4Rh", "space_group": "Cmce", "property": "optical response and colour of a metal", "method": {"name": "r²SCAN+rVV10", "program": "dft", "known_error": "In our tests on 21 metals, its reflectance near 633 nm missed the measured one by 4 percentage points in the median, but by 19 to 28 in copper, TiN and AuAl₂, and in an earlier test by 38 in VN."}, "notes": ["The spectrum is that of independent particles, without local fields or spin–orbit coupling. The free electrons' damping isn't calculated, but taken as 0.1 eV. The transitions between bands are smeared by 0.1 eV, and their lifetimes, which would smooth peaks and dips, are left out.", "A reflectance is a flat surface's at normal incidence, and the colour is that of its mirror reflection in daylight. They and ε are means over polarisations. The film is free-standing and has that mean ε, and the sunlight is AM1.5G. The sphere is far smaller than the wavelength, and a value for a range is a mean over photon energy.", "Local fields would change ε most for light polarised perpendicular to its layers.", "The lowest plasmon is taken as the first energy at which ε₁ rises through zero with an ε₂ under 2, or under 5 if that zero is sharp. The strongest peak of energy loss can lie far higher."], "structure": {"cell": {"a": 8.451, "b": 14.767, "c": 7.029}, "sites": [["Sr", "8e", 0.25, 0.0773, 0.25], ["Sr", "8f", 0, 0.163, 0.7761], ["Rh", "4a", 0, 0, 0]], "relaxed_in": "r²SCAN+rVV10", "starting_structure": "a calculated one from the Open Quantum Materials Database"}, "values": {"unscreened_plasma_energy_of_free_electrons_eV": 2.58, "least_unscreened_plasma_energy_over_polarisations_eV": 2.5, "polarisation_of_plasmon_and_onset": "none, as they are those of the mean ε", "lowest_plasmon_eV": 5.48, "interband_onset_eV": null, "reflectance_percent": {"450 nm": 47, "550 nm": 51, "633 nm": 55, "650 nm": 56}, "permittivity_at_633_nm": {"ε1": -4.8, "ε2": 7.7}, "interband_ε2": {"0.5 eV": 45, "0.75 eV": 40, "1 eV": 26, "1.25 eV": 17, "1.5 eV": 12, "2 eV": 7.4, "3 eV": 4.8, "5 eV": 1.7}, "plasmonic_quality_−ε1/ε2_at_633_nm": 0.63, "colour_CIELAB": {"L*": 77, "a*": 1, "b*": 5, "C*": 5}, "sunlight_absorbed_by_an_opaque_piece_percent": 41, "daylight_through_a_10_nm_film_percent": 50, "width_of_hyperbolic_range_eV": 0.0, "absorption_of_a_small_sphere_in_water_um2_per_um3": {"400 to 700 nm": 44, "700 to 1350 nm": 9.0}, "mean_interband_ε2_from_800_to_2500_nm": 28}, "ground_state": {"method": "r²SCAN+rVV10", "program": "dft", "energy_above_hull_meV_per_atom": 6, "magnetic_order": "none"}, "notes_on_the_results": {"notes": ["The free electrons' plasma energy is 2.58 eV (2.5 along a, 2.7 along b and 2.6 along c). With the transitions between bands, the lowest plasmon lies at 5.48 eV, where the mean ε₁ rises through zero and ε₂, with the free electrons' part, is 1.4. By axis, the lowest plasmons are: 5.49 eV along a, 4.87 eV along b and 5.07 eV (a zero at 0.52 eV is too damped) along c.", "Up to 8 eV, the mean ε₂ of the transitions between bands has a local peak of 2.1 at 6.6 eV. It is already over 1 at 0.3 eV, the lowest energy that is looked at, so no onset is given. A clear window, in which it stays under 1 just above the plasmon, is looked for only where the plasmon lies under 5 eV.", "At 633 nm, depending on the polarisation, it reflects 57% along a, 55% along b and 53% along c, a contrast of 4 points.", "Between 0.5 and 5 eV, a small sphere of it in water absorbs with its most prominent peak at 4.00 eV, where its cross-section for each volume is 111 μm² per μm³ and ε is −2.1 + 2.3i for the polarisation that absorbs most. The sphere's plasmon needs ε₁ near −3.5 and a small ε₂.", "From 4.87 eV to 5.54 eV, ε₁ is negative for one polarisation and positive for another, and that is the widest of several such stretches. But to count as hyperbolic it has to be larger in size than ε₂ in both, and no such range is 0.05 eV wide. Within that stretch it comes nearest at 5.48 eV, where ε is −0.01 + 1.3i along a, −0.17 + 1.5i along b and 0.17 + 1.5i along c."]}, "run_times": {"this_property": ["r²SCAN+rVV10 single point with independent-particle optics (10 atoms, 150 k-points, 164 empty bands): 9.4 min on 16 vCPUs (AMD EPYC)."]}}